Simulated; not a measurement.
{"formula": "MgPt(BO3)2", "space_group": "R-3", "property": "electronic permittivity and Born charges", "method": {"name": "HSE06 perturbation theory, with the ions held, on the structure from r²SCAN", "program": "dft", "known_error": "In our tests of HSE06 on 19 crystals without moments, the electronic permittivity was typically 2% from the measured one, and at worst 35% too low."}, "notes": ["The indices and the reflectance, at normal incidence, hold well below the gap and above the vibrations, and the polarisability is by Clausius and Mossotti's relation. A single permittivity is a mean over directions, and the single index and the reflectance follow from the mean electronic permittivity. The principal indices are listed lowest first, and the birefringence is their spread.", "Tensors have x along a and y in the plane of a and b, and a Born tensor is that of the atom at its site's listed position, with a row for each direction of the field.", "The structure's stability wasn't tested in HSE06.", "The values leave out spin–orbit coupling.", "The remaining notes are on the crystal's structure and ground state.", "In our tests on compounds of Rh, Ir, Pd, Pt or Au with oxygen or a halogen, the gap in r²SCAN was typically 30 to 50% narrower than HSE06's, which may itself be too wide."], "structure": {"cell": {"a": 4.661, "c": 14.709}, "sites": [["Mg", "3a", 0, 0, 0], ["Pt", "3b", 0, 0, 0.5], ["B", "6c", 0, 0, 0.2441], ["O", "18f", 0.0046, 0.2971, 0.2469]], "relaxed_in": "r²SCAN", "starting_structure": "a calculated one, made by putting other elements into a structure from the Materials Project or the Crystallography Open Database and relaxing it with the learned potential PET-OMat"}, "values": {"electronic_permittivity": 4.03, "refractive_index": 2.01, "principal_refractive_indices": [1.817, 2.096, 2.096], "birefringence": 0.278, "reflectance_below_the_gap": 0.112, "electronic_polarisability_Å3_per_formula_unit": 11.1, "electronic_permittivity_tensor": [[4.39, 0, 0], [0, 4.39, 0], [0, 0, 3.3]], "born_charges_e": [{"site": "Mg", "mean": 2.43, "tensor": [[2.21, -0.26, 0], [0.26, 2.21, 0], [0, 0, 2.87]]}, {"site": "Pt", "mean": 3.17, "tensor": [[3.52, -0.18, 0], [0.18, 3.52, 0], [0, 0, 2.49]]}, {"site": "B", "mean": 2.42, "tensor": [[3.19, 0.99, 0], [-0.99, 3.19, 0], [0, 0, 0.87]]}, {"site": "O", "mean": -1.74, "tensor": [[-1.34, -0.04, 0.25], [0.47, -2.69, 0.57], [0.2, 0.35, -1.18]]}]}, "ground_state": {"method": "r²SCAN", "program": "dft", "energy_above_hull_meV_per_atom": 1, "magnetic_order": "none"}, "run_times": {"this_property": ["HSE06 single point (10 atoms, 4×4×4 k-mesh): 13 s on 16 vCPUs (Intel Xeon).", "HSE06 DFPT permittivity and Born charges with their ground state (10 atoms, 4×4×4 k-mesh, further k-points of its own for the field's response): 26 s on 16 vCPUs (Intel Xeon).", "Together these used 10 vCPU-minutes."]}}